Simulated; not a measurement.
{"formula": "MnCoB2", "space_group": "Pmc2_1", "property": "orbital make-up of the electronic states", "method": {"name": "r²SCAN, with Löwdin's projections of the states", "program": "our DFT code", "known_error": "In our tests on 61 crystals, our DFT code and VASP agreed within 0.05 eV on a centre and 1 point on a share nine times in ten, but another choice of orbitals often changes a share by 10 to 60% of itself, and typically moves a centre by 0.1 eV, or by 0.3 for an early metal's d and 0.7 for a metal's p."}, "notes": ["Our DFT code projects the states on free atoms' orbitals, made orthogonal by Löwdin's method, and our own script averages over energy, so counts and shares are approximate.", "A shell's centre is the mean energy of the middle 80% of its filled states, over all its element's atoms, and its marks are the means around their 10% and 90% points. Its count includes its share of the bonds, so a formally empty shell has one too.", "Energies are from the Fermi level, and states are counted down to −12 eV, or −17 for B 2p. A shell may have gaps between its marks, so its centre is a mean and needn't be a level. Weight in a distant band can pull a mark far out, and the centre too.", "Densities of states are of both spins, and are converged to about 5%, except beside narrow peaks and in dips. Those at the Fermi level are averaged over about 0.1 eV, so beside a steep edge they take in its tail.", "The rest of the states lies in shells that aren't named, such as most elements' outer s, or in no orbital, as between the atoms. Most metals' empty p shells aren't projected on, so their neighbours' counts and shares take in part of that weight.", "The remaining notes are on the crystal's structure and ground state.", "r²SCAN puts the magnetic metals Cr, Fe and Co too low in energy beside many of their compounds, so one that has been made can seem unstable, most of all where that element is among its competing phases.", "r²SCAN can give a metal moments that are too large, or that the real one lacks, and can choose the wrong order."], "values": {"filled_shells": {"Mn 3d": {"electrons_per_atom": 5.8, "centre_eV": -2.84, "lower_mark_eV": -5.9, "upper_mark_eV": -0.7}, "Co 3d": {"electrons_per_atom": 7.8, "centre_eV": -2.35, "lower_mark_eV": -5.1, "upper_mark_eV": -0.6}, "B 2p": {"electrons_per_atom": 2.7, "centre_eV": -5.53, "lower_mark_eV": -10.0, "upper_mark_eV": -2.4}}, "states_at_the_fermi_level_per_eV_per_atom": 0.39, "mean_states_per_eV_per_atom_in_ranges_from_the_fermi_level": {"−1.5 to 0 eV": 0.81, "−0.3 to 0 eV": 0.45, "0 to 0.3 eV": 0.39, "0 to 1.5 eV": 0.49}, "shares_at_the_fermi_level_percent": {"Co 3d": 45, "Mn 3d": 40, "B 2p": 11, "the rest": 3}, "states_at_the_fermi_level_per_eV_per_atom_of_its_element": {"Mn 3d": 0.63, "Co 3d": 0.72, "B 2p": 0.088}}, "structure": {"cell": {"a": 2.977, "b": 3.974, "c": 5.427}, "sites": [["Mn", "2a", 0, 0.1251, 0], ["Co", "2b", 0.5, 0.3656, 0.3579], ["B", "2a", 0, 0.3782, 0.646], ["B", "2b", 0.5, 0.1424, 0.7121]], "relaxed_in": "r²SCAN", "starting_structure": "a calculated one from the Materials Project"}, "ground_state": {"method": "r²SCAN", "program": "our DFT code", "energy_above_hull_meV_per_atom": 63, "magnetic_order": "ferromagnetic"}, "notes_on_the_results": {"notes": ["Within 1.5 eV of the Fermi level the density of states, per eV and atom and averaged over about 0.1 eV, is highest (1.20) at −0.70 eV. It stays above half of that from −2.03 to −0.53 eV, which reaches beyond those 1.5 eV. Within 1.5 eV of the Fermi level it is lowest (0.37) at +0.10 eV.", "The remaining notes are on the crystal's structure and ground state.", "Another structure of this formula, one from OQMD in space group Pmn2_1, lies 20 meV per atom below the crystal."]}, "run_times": {"this_property": ["Our DFT code, r²SCAN single point with density of states (8 atoms, 756 k-points, 4,488-point k-mesh for the density of states, spin-polarised): 73 s on 16 vCPUs (AMD EPYC)."]}}